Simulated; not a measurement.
{"series": "The ions of MCl4(OtBu), in the gas", "what_changes": "the central atom, M", "about": "These values are gathered from the members' own records, and the series may have further members that aren't given here. A pair of members is compared in the methods that have both. The methods disagree on it if two put it in opposite orders, each by more than any stated margin, and it's otherwise too close to tell if one is within that margin. Signs are counted likewise. A percentage is null where the mean size is within the margin. Agreement between methods doesn't show that they're right.", "quantities": [{"quantity": "the vertical ionisation energy, in eV", "methods_and_checks": ["Single points in PySCF, in a triple-zeta basis with diffuse functions (quadruple zeta for CCSD(T)), on ωB97X-D3(BJ) structures, with a shared spin–orbit shift and, unless the value is vertical, zero-point energy. A member may never have been made. The check that follows covers only the members that are marked as within it. On 24 measured vertical ionisation energies of transition metals' compounds (d⁰ and d¹⁰ halides and oxides, metallocenes and two carbonyls), ωB97M-V is off by a mean of 0.22 eV (2.3%), which passes the limit of 5% that was set beforehand, as do its trends."], "members": [{"member": "NbCl4(OtBu)", "ωB97M-V": 10.48, "PBE0-D3(BJ)": 9.98, "r²SCAN-D4": 9.68, "B2GP-PLYP-D3(BJ)": 10.35}, {"member": "TaCl4(OtBu)", "note": "ωB97M-V lies 0.34 eV outside the other functionals' range for this value, so the main value is unsure. In smaller compounds of transition metals where it did so, CCSD(T) usually lay towards the others.", "ωB97M-V": 10.6, "PBE0-D3(BJ)": 10.08, "r²SCAN-D4": 9.77, "B2GP-PLYP-D3(BJ)": 10.26}, {"member": "MoCl4(OtBu)", "note": "ωB97M-V lies 0.34 eV outside the other functionals' range for this value, so the main value is unsure. In smaller compounds of transition metals where it did so, CCSD(T) usually lay towards the others.", "ωB97M-V": 8.93, "PBE0-D3(BJ)": 8.58, "r²SCAN-D4": 8.19, "B2GP-PLYP-D3(BJ)": 8.25}], "agreement": {"margin": 0.05, "all methods": {"on_each_member's_sign": {"agree": 3, "disagree": 0}, "on_each_pair's_order": {"agree": 2, "disagree": 1}}, "PBE0-D3(BJ) against ωB97M-V": {"on_each_member's_sign": {"agree": 3, "disagree": 0}, "on_each_pair's_order": {"agree": 3, "disagree": 0}, "mean_difference": -0.457, "mean_absolute_difference_as_percent_of_the_mean_size": 4.6, "mean_absolute_difference_in_changes_between_members_as_percent_of_their_mean_size": 10.2}, "r²SCAN-D4 against ωB97M-V": {"on_each_member's_sign": {"agree": 3, "disagree": 0}, "on_each_pair's_order": {"agree": 3, "disagree": 0}, "mean_difference": -0.79, "mean_absolute_difference_as_percent_of_the_mean_size": 7.9, "mean_absolute_difference_in_changes_between_members_as_percent_of_their_mean_size": 5.4}, "B2GP-PLYP-D3(BJ) against ωB97M-V": {"on_each_member's_sign": {"agree": 3, "disagree": 0}, "on_each_pair's_order": {"agree": 2, "disagree": 1}, "mean_difference": -0.383, "mean_absolute_difference_as_percent_of_the_mean_size": 3.8, "mean_absolute_difference_in_changes_between_members_as_percent_of_their_mean_size": 32.9}}}, {"quantity": "the adiabatic ionisation energy, in eV", "methods_and_checks": ["Single points in PySCF, in a triple-zeta basis with diffuse functions (quadruple zeta for CCSD(T)), on ωB97X-D3(BJ) structures, with a shared spin–orbit shift and, unless the value is vertical, zero-point energy. A member may never have been made. Each ion has the lowest form that any start reached. Other isomers weren't searched for, and may lie lower. The check that follows covers only the members that are marked as within it. On 23 measured adiabatic ionisation energies of transition metals' compounds (small oxides, carbonyls, Cp compounds and three monofluorides), ωB97M-V is off by a mean of 0.22 eV (2.9%), which passes the limit of 5% that was set beforehand, as do its trends."], "members": [{"member": "NbCl4(OtBu)", "note": "In ωB97M-V the form found of NbCl4(OtBu)⁺ lies 0.27 eV above NbCl4 and OtBu⁺ (rearranged), so it's at best metastable, and a loose complex of those would be lower.", "ωB97M-V": 9.45, "PBE0-D3(BJ)": 9.27, "r²SCAN-D4": 9.22, "B2GP-PLYP-D3(BJ)": 9.36}, {"member": "TaCl4(OtBu)", "ωB97M-V": 9.58, "PBE0-D3(BJ)": 9.39, "r²SCAN-D4": 9.32, "B2GP-PLYP-D3(BJ)": 9.5}, {"member": "MoCl4(OtBu)", "note": "MoCl4(OtBu)⁺ has 1 stretched or broken C–O bond (3.80 Å) and 1 new Cl–C contact at a bonding distance (1.93 Å). So this value isn't comparable with an intact ion's.", "ωB97M-V": 8.23, "PBE0-D3(BJ)": 8.08, "r²SCAN-D4": 7.84, "B2GP-PLYP-D3(BJ)": 7.67}], "agreement": {"margin": 0.05, "all methods": {"on_each_member's_sign": {"agree": 3, "disagree": 0}, "on_each_pair's_order": {"agree": 3, "disagree": 0}}, "PBE0-D3(BJ) against ωB97M-V": {"on_each_member's_sign": {"agree": 3, "disagree": 0}, "on_each_pair's_order": {"agree": 3, "disagree": 0}, "mean_difference": -0.173, "mean_absolute_difference_as_percent_of_the_mean_size": 1.9, "mean_absolute_difference_in_changes_between_members_as_percent_of_their_mean_size": 3.0}, "r²SCAN-D4 against ωB97M-V": {"on_each_member's_sign": {"agree": 3, "disagree": 0}, "on_each_pair's_order": {"agree": 3, "disagree": 0}, "mean_difference": -0.293, "mean_absolute_difference_as_percent_of_the_mean_size": 3.2, "mean_absolute_difference_in_changes_between_members_as_percent_of_their_mean_size": 11.9}, "B2GP-PLYP-D3(BJ) against ωB97M-V": {"on_each_member's_sign": {"agree": 3, "disagree": 0}, "on_each_pair's_order": {"agree": 3, "disagree": 0}, "mean_difference": -0.243, "mean_absolute_difference_as_percent_of_the_mean_size": 2.7, "mean_absolute_difference_in_changes_between_members_as_percent_of_their_mean_size": 35.6}}}, {"quantity": "the adiabatic electron affinity, in eV", "methods_and_checks": ["Single points in PySCF, in a triple-zeta basis with diffuse functions (quadruple zeta for CCSD(T)), on ωB97X-D3(BJ) structures, with a shared spin–orbit shift and, unless the value is vertical, zero-point energy. A member may never have been made. Each ion has the lowest form that any start reached. Other isomers weren't searched for, and may lie lower. The check that follows covers only the members that are marked as within it. On 36 measured adiabatic electron affinities of transition metals' compounds (mostly oxides and carbonyls, with only two halides), ωB97M-V is off by a mean of 0.20 eV (9.8%), which passes the limit of 12% that was set beforehand, as do its trends."], "members": [{"member": "NbCl4(OtBu)", "ωB97M-V": 2.91, "PBE0-D3(BJ)": 2.66, "r²SCAN-D4": 2.46, "B2GP-PLYP-D3(BJ)": 2.56}, {"member": "TaCl4(OtBu)", "ωB97M-V": 2.17, "PBE0-D3(BJ)": 1.94, "r²SCAN-D4": 1.79, "B2GP-PLYP-D3(BJ)": 1.89}, {"member": "MoCl4(OtBu)", "ωB97M-V": 3.58, "PBE0-D3(BJ)": 3.35, "r²SCAN-D4": 3.18, "B2GP-PLYP-D3(BJ)": 3.21}], "agreement": {"margin": 0.05, "all methods": {"on_each_member's_sign": {"agree": 3, "disagree": 0}, "on_each_pair's_order": {"agree": 3, "disagree": 0}}, "PBE0-D3(BJ) against ωB97M-V": {"on_each_member's_sign": {"agree": 3, "disagree": 0}, "on_each_pair's_order": {"agree": 3, "disagree": 0}, "mean_difference": -0.237, "mean_absolute_difference_as_percent_of_the_mean_size": 8.2, "mean_absolute_difference_in_changes_between_members_as_percent_of_their_mean_size": 1.4}, "r²SCAN-D4 against ωB97M-V": {"on_each_member's_sign": {"agree": 3, "disagree": 0}, "on_each_pair's_order": {"agree": 3, "disagree": 0}, "mean_difference": -0.41, "mean_absolute_difference_as_percent_of_the_mean_size": 14.2, "mean_absolute_difference_in_changes_between_members_as_percent_of_their_mean_size": 5.0}, "B2GP-PLYP-D3(BJ) against ωB97M-V": {"on_each_member's_sign": {"agree": 3, "disagree": 0}, "on_each_pair's_order": {"agree": 3, "disagree": 0}, "mean_difference": -0.333, "mean_absolute_difference_as_percent_of_the_mean_size": 11.5, "mean_absolute_difference_in_changes_between_members_as_percent_of_their_mean_size": 6.4}}}, {"quantity": "the peak of the total cross section for ionisation by electrons, in Å²", "methods_and_checks": ["The binary-encounter-Bethe (BEB) model, on PySCF's Hartree–Fock orbitals with its threshold moved to DFT's ionisation energy, or on G₀W₀'s levels from ωB97X-D3(BJ). Both have core potentials beyond Ne. On 1 measured peak cross section of a transition metal's compound, BEB on Hartree–Fock's levels is off by 0.30 Å² (2.0%), but that is too few to judge."], "members": [{"member": "NbCl4(OtBu)", "BEB on Hartree–Fock's levels": 26.5, "BEB on G₀W₀'s levels": 31.0}, {"member": "TaCl4(OtBu)", "BEB on Hartree–Fock's levels": 26.4, "BEB on G₀W₀'s levels": 30.8}, {"member": "MoCl4(OtBu)", "BEB on Hartree–Fock's levels": 26.8, "BEB on G₀W₀'s levels": 31.7}], "agreement": {"BEB on G₀W₀'s levels against BEB on Hartree–Fock's levels": {"on_each_member's_sign": {"agree": 3, "disagree": 0}, "on_each_pair's_order": {"agree": 3, "disagree": 0}, "mean_difference": 4.6, "mean_absolute_difference_as_percent_of_the_mean_size": 17.3, "mean_absolute_difference_in_changes_between_members_as_percent_of_their_mean_size": 125.0}}}, {"quantity": "the mean static electronic polarisability, in Å³", "methods_and_checks": ["ωB97M-V without its VV10 term, in PySCF, with all electrons in x2c-TZVPPall and diffuse functions. The polarisability is the electronic part alone, from the dipole in small static fields. The check that follows covers only the members that are marked as within it. On 16 measured polarisabilities (of hydrides, halides, three metallocenes and OsO4), ωB97M-V is off by a mean of 0.31 Å³ (3.6%), which passes the limit of 6% that was set beforehand, as do its trends."], "members": [{"member": "NbCl4(OtBu)", "ωB97M-V": 23.6}, {"member": "TaCl4(OtBu)", "ωB97M-V": 23.1}, {"member": "MoCl4(OtBu)", "ωB97M-V": 23.7}]}]}